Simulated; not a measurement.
{"series": "A radical breaks one of a surface atom's bonds (the etchant: Br; the surface: Si(100)-(2×1), with one H on each dimer atom; the site: 1; the atom's end groups at first: Br; the atom that the radical attacks: the reacting one; the kind of bond: one to the solid; the earlier steps' gas: HBr)", "what_changes": "the number of earlier steps on that atom, and where an atom has unlike bonds the one that breaks", "about": "These values are gathered from the members' own records, and the series may have further members that aren't given here. A pair of members is compared in the methods that have both. The methods disagree on it if two put it in opposite orders, each by more than any stated margin, and it's otherwise too close to tell if one is within that margin. Signs are counted likewise. A percentage is null where the mean size is within the margin. Agreement between methods doesn't show that they're right.", "quantities": [{"quantity": "the barrier from the lowest earlier minimum on the surface to the saddle, in eV", "methods_and_checks": [{"for": ["0, (*Si)₂(*SiH)SiBr, bond to *SiH (a dimer bond)"], "about": "Plane-wave PAW DFT on slabs in the DFT code, with no zero-point terms. A learned potential proposed the structures, r²SCAN+rVV10 converged them, and any other method is a single point on those. For five abstractions of H from silanes and germane by H or Br atoms in the gas, whose measured activation energies are 0.03 to 0.22 eV, r²SCAN+rVV10 and HSE06-D3(BJ) gave no barrier, and CCSD(T) on r²SCAN+rVV10's paths was 67% too low, so all missed our mark. The highest step of one atom's removal didn't predict the measured activation energies of eight whole etches of Si and SiO₂, and missed our mark. Three of those, all by halogens or their atoms, had a stage for which no path to a stable product was found, and the other five were off by 0.8 eV on average (about 80%). RPBE has no dispersion term, so can put a state that dispersion binds, as it does a large adsorbed molecule, far too high. The methods' agreement is therefore also counted without it."}, {"for": ["1, (*Si)₂SiBr₂, bond to *Si (a back bond)", "2, (*Si)SiBr₃, bond to *Si (a back bond)"], "about": "Plane-wave PAW DFT on slabs in the DFT code, with no zero-point terms. A learned potential proposed the structures, r²SCAN+rVV10 converged them, and any other method is a single point on those. For five abstractions of H from silanes and germane by H or Br atoms in the gas, whose measured activation energies are 0.03 to 0.22 eV, r²SCAN+rVV10 and HSE06-D3(BJ) gave no barrier, and CCSD(T) on r²SCAN+rVV10's paths was 67% too low, so all missed our mark. The highest step of one atom's removal didn't predict the measured activation energies of eight whole etches of Si and SiO₂, and missed our mark. Three of those, all by halogens or their atoms, had a stage for which no path to a stable product was found, and the other five were off by 0.8 eV on average (about 80%). RPBE has no dispersion term, so can put a state that dispersion binds, as it does a large adsorbed molecule, far too high. The methods' agreement is therefore also counted without it. A value “on a cluster” is a hybrid's on the slab, corrected to the named method on a cluster that is cut from it, and so isn't independent of that hybrid's."}], "members": [{"member": "0, (*Si)₂(*SiH)SiBr, bond to *SiH (a dimer bond)", "note": "No path was found."}, {"member": "1, (*Si)₂SiBr₂, bond to *Si (a back bond)", "note": "Its own record lists a doubt. One of its states has partly filled levels, and so no true spin state. Its saddle comes after the etchant has bound, which it did with no barrier. Its path was found by leading the etchant in along one line, and a free one may react elsewhere first.", "r²SCAN+rVV10": 0.04, "HSE06-D3(BJ)": -0.05, "rev-vdW-DF2": 0.05, "RPBE": 0.06}, {"member": "2, (*Si)SiBr₃, bond to *Si (a back bond)", "note": "Its own record lists a doubt. Earlier steps left its group in a pit, and the value includes the relief of any strain there.", "r²SCAN+rVV10": 0.66, "HSE06-D3(BJ)": 0.87, "rev-vdW-DF2": 0.55, "RPBE": 0.73}], "agreement": {"margin": 0.03, "all methods but RPBE": {"on_each_member's_sign": {"agree": 1, "disagree": 1}, "on_each_pair's_order": {"agree": 1, "disagree": 0}}, "all methods": {"on_each_member's_sign": {"agree": 1, "disagree": 1}, "on_each_pair's_order": {"agree": 1, "disagree": 0}}, "HSE06-D3(BJ) against r²SCAN+rVV10": {"on_each_member's_sign": {"agree": 1, "disagree": 1}, "on_each_pair's_order": {"agree": 1, "disagree": 0}, "mean_difference": 0.06, "mean_absolute_difference_as_percent_of_the_mean_size": 42.9, "mean_absolute_difference_in_changes_between_members_as_percent_of_their_mean_size": 48.4}, "rev-vdW-DF2 against r²SCAN+rVV10": {"on_each_member's_sign": {"agree": 2, "disagree": 0}, "on_each_pair's_order": {"agree": 1, "disagree": 0}, "mean_difference": -0.05, "mean_absolute_difference_as_percent_of_the_mean_size": 17.1, "mean_absolute_difference_in_changes_between_members_as_percent_of_their_mean_size": 19.4}, "RPBE against r²SCAN+rVV10": {"on_each_member's_sign": {"agree": 2, "disagree": 0}, "on_each_pair's_order": {"agree": 1, "disagree": 0}, "mean_difference": 0.045, "mean_absolute_difference_as_percent_of_the_mean_size": 12.9, "mean_absolute_difference_in_changes_between_members_as_percent_of_their_mean_size": 8.1}}}, {"quantity": "the largest rise on the whole way from the reactants to the products, any desorption included, in eV", "methods_and_checks": [{"for": ["0, (*Si)₂(*SiH)SiBr, bond to *SiH (a dimer bond)"], "about": "Plane-wave PAW DFT on slabs in the DFT code, with no zero-point terms. A learned potential proposed the structures, r²SCAN+rVV10 converged them, and any other method is a single point on those. For five abstractions of H from silanes and germane by H or Br atoms in the gas, whose measured activation energies are 0.03 to 0.22 eV, r²SCAN+rVV10 and HSE06-D3(BJ) gave no barrier, and CCSD(T) on r²SCAN+rVV10's paths was 67% too low, so all missed our mark. The highest step of one atom's removal didn't predict the measured activation energies of eight whole etches of Si and SiO₂, and missed our mark. Three of those, all by halogens or their atoms, had a stage for which no path to a stable product was found, and the other five were off by 0.8 eV on average (about 80%). RPBE has no dispersion term, so can put a state that dispersion binds, as it does a large adsorbed molecule, far too high. The methods' agreement is therefore also counted without it."}, {"for": ["1, (*Si)₂SiBr₂, bond to *Si (a back bond)", "2, (*Si)SiBr₃, bond to *Si (a back bond)"], "about": "Plane-wave PAW DFT on slabs in the DFT code, with no zero-point terms. A learned potential proposed the structures, r²SCAN+rVV10 converged them, and any other method is a single point on those. For five abstractions of H from silanes and germane by H or Br atoms in the gas, whose measured activation energies are 0.03 to 0.22 eV, r²SCAN+rVV10 and HSE06-D3(BJ) gave no barrier, and CCSD(T) on r²SCAN+rVV10's paths was 67% too low, so all missed our mark. The highest step of one atom's removal didn't predict the measured activation energies of eight whole etches of Si and SiO₂, and missed our mark. Three of those, all by halogens or their atoms, had a stage for which no path to a stable product was found, and the other five were off by 0.8 eV on average (about 80%). RPBE has no dispersion term, so can put a state that dispersion binds, as it does a large adsorbed molecule, far too high. The methods' agreement is therefore also counted without it. A value “on a cluster” is a hybrid's on the slab, corrected to the named method on a cluster that is cut from it, and so isn't independent of that hybrid's."}], "members": [{"member": "0, (*Si)₂(*SiH)SiBr, bond to *SiH (a dimer bond)", "note": "No path was found."}, {"member": "1, (*Si)₂SiBr₂, bond to *Si (a back bond)", "note": "Its own record lists a doubt. One of its states has partly filled levels, and so no true spin state. Its saddle comes after the etchant has bound, which it did with no barrier. Its path was found by leading the etchant in along one line, and a free one may react elsewhere first.", "r²SCAN+rVV10": 0.04, "HSE06-D3(BJ)": 0.0, "rev-vdW-DF2": 0.05, "RPBE": 0.06}, {"member": "2, (*Si)SiBr₃, bond to *Si (a back bond)", "note": "Its own record lists a doubt. Earlier steps left its group in a pit, and the value includes the relief of any strain there.", "r²SCAN+rVV10": 0.66, "HSE06-D3(BJ)": 0.87, "rev-vdW-DF2": 0.55, "RPBE": 0.73}], "agreement": {"margin": 0.03, "all methods but RPBE": {"on_each_member's_sign": {"agree": 1, "disagree": 0, "too_close_to_tell": 1}, "on_each_pair's_order": {"agree": 1, "disagree": 0}}, "all methods": {"on_each_member's_sign": {"agree": 1, "disagree": 0, "too_close_to_tell": 1}, "on_each_pair's_order": {"agree": 1, "disagree": 0}}, "HSE06-D3(BJ) against r²SCAN+rVV10": {"on_each_member's_sign": {"agree": 1, "disagree": 0, "too_close_to_tell": 1}, "on_each_pair's_order": {"agree": 1, "disagree": 0}, "mean_difference": 0.085, "mean_absolute_difference_as_percent_of_the_mean_size": 35.7, "mean_absolute_difference_in_changes_between_members_as_percent_of_their_mean_size": 40.3}, "rev-vdW-DF2 against r²SCAN+rVV10": {"on_each_member's_sign": {"agree": 2, "disagree": 0}, "on_each_pair's_order": {"agree": 1, "disagree": 0}, "mean_difference": -0.05, "mean_absolute_difference_as_percent_of_the_mean_size": 17.1, "mean_absolute_difference_in_changes_between_members_as_percent_of_their_mean_size": 19.4}, "RPBE against r²SCAN+rVV10": {"on_each_member's_sign": {"agree": 2, "disagree": 0}, "on_each_pair's_order": {"agree": 1, "disagree": 0}, "mean_difference": 0.045, "mean_absolute_difference_as_percent_of_the_mean_size": 12.9, "mean_absolute_difference_in_changes_between_members_as_percent_of_their_mean_size": 8.1}}}, {"quantity": "the saddle's energy from the gas, in eV", "methods_and_checks": [{"for": ["0, (*Si)₂(*SiH)SiBr, bond to *SiH (a dimer bond)"], "about": "Plane-wave PAW DFT on slabs in the DFT code, with no zero-point terms. A learned potential proposed the structures, r²SCAN+rVV10 converged them, and any other method is a single point on those. For five abstractions of H from silanes and germane by H or Br atoms in the gas, whose measured activation energies are 0.03 to 0.22 eV, r²SCAN+rVV10 and HSE06-D3(BJ) gave no barrier, and CCSD(T) on r²SCAN+rVV10's paths was 67% too low, so all missed our mark. The highest step of one atom's removal didn't predict the measured activation energies of eight whole etches of Si and SiO₂, and missed our mark. Three of those, all by halogens or their atoms, had a stage for which no path to a stable product was found, and the other five were off by 0.8 eV on average (about 80%). RPBE has no dispersion term, so can put a state that dispersion binds, as it does a large adsorbed molecule, far too high. The methods' agreement is therefore also counted without it."}, {"for": ["1, (*Si)₂SiBr₂, bond to *Si (a back bond)", "2, (*Si)SiBr₃, bond to *Si (a back bond)"], "about": "Plane-wave PAW DFT on slabs in the DFT code, with no zero-point terms. A learned potential proposed the structures, r²SCAN+rVV10 converged them, and any other method is a single point on those. For five abstractions of H from silanes and germane by H or Br atoms in the gas, whose measured activation energies are 0.03 to 0.22 eV, r²SCAN+rVV10 and HSE06-D3(BJ) gave no barrier, and CCSD(T) on r²SCAN+rVV10's paths was 67% too low, so all missed our mark. The highest step of one atom's removal didn't predict the measured activation energies of eight whole etches of Si and SiO₂, and missed our mark. Three of those, all by halogens or their atoms, had a stage for which no path to a stable product was found, and the other five were off by 0.8 eV on average (about 80%). RPBE has no dispersion term, so can put a state that dispersion binds, as it does a large adsorbed molecule, far too high. The methods' agreement is therefore also counted without it. A value “on a cluster” is a hybrid's on the slab, corrected to the named method on a cluster that is cut from it, and so isn't independent of that hybrid's."}], "members": [{"member": "0, (*Si)₂(*SiH)SiBr, bond to *SiH (a dimer bond)", "note": "No path was found."}, {"member": "1, (*Si)₂SiBr₂, bond to *Si (a back bond)", "note": "Its own record lists a doubt. One of its states has partly filled levels, and so no true spin state. Its saddle comes after the etchant has bound, which it did with no barrier. Its path was found by leading the etchant in along one line, and a free one may react elsewhere first.", "r²SCAN+rVV10": -1.07, "HSE06-D3(BJ)": -0.91, "rev-vdW-DF2": -1.21, "RPBE": -0.62}, {"member": "2, (*Si)SiBr₃, bond to *Si (a back bond)", "note": "Its own record lists a doubt. Earlier steps left its group in a pit, and the value includes the relief of any strain there.", "r²SCAN+rVV10": 0.21, "HSE06-D3(BJ)": 0.47, "rev-vdW-DF2": -0.01, "RPBE": 0.48}], "agreement": {"margin": 0.03, "all methods but RPBE": {"on_each_member's_sign": {"agree": 1, "disagree": 0, "too_close_to_tell": 1}, "on_each_pair's_order": {"agree": 1, "disagree": 0}}, "all methods": {"on_each_member's_sign": {"agree": 1, "disagree": 0, "too_close_to_tell": 1}, "on_each_pair's_order": {"agree": 1, "disagree": 0}}, "HSE06-D3(BJ) against r²SCAN+rVV10": {"on_each_member's_sign": {"agree": 2, "disagree": 0}, "on_each_pair's_order": {"agree": 1, "disagree": 0}, "mean_difference": 0.21, "mean_absolute_difference_as_percent_of_the_mean_size": 32.8, "mean_absolute_difference_in_changes_between_members_as_percent_of_their_mean_size": 7.8}, "rev-vdW-DF2 against r²SCAN+rVV10": {"on_each_member's_sign": {"agree": 1, "disagree": 0, "too_close_to_tell": 1}, "on_each_pair's_order": {"agree": 1, "disagree": 0}, "mean_difference": -0.18, "mean_absolute_difference_as_percent_of_the_mean_size": 28.1, "mean_absolute_difference_in_changes_between_members_as_percent_of_their_mean_size": 6.3}, "RPBE against r²SCAN+rVV10": {"on_each_member's_sign": {"agree": 2, "disagree": 0}, "on_each_pair's_order": {"agree": 1, "disagree": 0}, "mean_difference": 0.36, "mean_absolute_difference_as_percent_of_the_mean_size": 56.3, "mean_absolute_difference_in_changes_between_members_as_percent_of_their_mean_size": 14.1}}}, {"quantity": "the reaction energy, in eV", "methods_and_checks": [{"for": ["0, (*Si)₂(*SiH)SiBr, bond to *SiH (a dimer bond)"], "about": "Plane-wave PAW DFT on slabs in the DFT code, with no zero-point terms. A learned potential proposed the structures, r²SCAN+rVV10 converged them, and any other method is a single point on those. For five abstractions of H from silanes and germane by H or Br atoms in the gas, whose measured activation energies are 0.03 to 0.22 eV, r²SCAN+rVV10 and HSE06-D3(BJ) gave no barrier, and CCSD(T) on r²SCAN+rVV10's paths was 67% too low, so all missed our mark. The highest step of one atom's removal didn't predict the measured activation energies of eight whole etches of Si and SiO₂, and missed our mark. Three of those, all by halogens or their atoms, had a stage for which no path to a stable product was found, and the other five were off by 0.8 eV on average (about 80%). RPBE has no dispersion term, so can put a state that dispersion binds, as it does a large adsorbed molecule, far too high. The methods' agreement is therefore also counted without it."}, {"for": ["1, (*Si)₂SiBr₂, bond to *Si (a back bond)", "2, (*Si)SiBr₃, bond to *Si (a back bond)"], "about": "Plane-wave PAW DFT on slabs in the DFT code, with no zero-point terms. A learned potential proposed the structures, r²SCAN+rVV10 converged them, and any other method is a single point on those. For five abstractions of H from silanes and germane by H or Br atoms in the gas, whose measured activation energies are 0.03 to 0.22 eV, r²SCAN+rVV10 and HSE06-D3(BJ) gave no barrier, and CCSD(T) on r²SCAN+rVV10's paths was 67% too low, so all missed our mark. The highest step of one atom's removal didn't predict the measured activation energies of eight whole etches of Si and SiO₂, and missed our mark. Three of those, all by halogens or their atoms, had a stage for which no path to a stable product was found, and the other five were off by 0.8 eV on average (about 80%). RPBE has no dispersion term, so can put a state that dispersion binds, as it does a large adsorbed molecule, far too high. The methods' agreement is therefore also counted without it. A value “on a cluster” is a hybrid's on the slab, corrected to the named method on a cluster that is cut from it, and so isn't independent of that hybrid's."}], "members": [{"member": "0, (*Si)₂(*SiH)SiBr, bond to *SiH (a dimer bond)", "note": "Its value was withheld."}, {"member": "1, (*Si)₂SiBr₂, bond to *Si (a back bond)", "note": "Its own record lists a doubt. One of its states has partly filled levels, and so no true spin state.", "r²SCAN+rVV10": -1.37, "CCSD(T) on a cluster": -1.15, "HSE06-D3(BJ)": -1.29, "rev-vdW-DF2": -1.31, "RPBE": -0.96, "ωB97M-V on a cluster": -1.17}, {"member": "2, (*Si)SiBr₃, bond to *Si (a back bond)", "note": "Its own record lists a doubt. Earlier steps left its group in a pit, and the value includes the relief of any strain there.", "r²SCAN+rVV10": -1.65, "HSE06-D3(BJ)": -1.22, "rev-vdW-DF2": -1.53, "RPBE": -2.59}], "agreement": {"margin": 0.03, "all methods but CCSD(T) on a cluster and RPBE and ωB97M-V on a cluster": {"on_each_member's_sign": {"agree": 2, "disagree": 0}, "on_each_pair's_order": {"agree": 0, "disagree": 1}}, "all methods": {"on_each_member's_sign": {"agree": 2, "disagree": 0}, "on_each_pair's_order": {"agree": 0, "disagree": 1}}, "HSE06-D3(BJ) against r²SCAN+rVV10": {"on_each_member's_sign": {"agree": 2, "disagree": 0}, "on_each_pair's_order": {"agree": 0, "disagree": 1}, "mean_difference": 0.255, "mean_absolute_difference_as_percent_of_the_mean_size": 16.9, "mean_absolute_difference_in_changes_between_members_as_percent_of_their_mean_size": 125.0}, "rev-vdW-DF2 against r²SCAN+rVV10": {"on_each_member's_sign": {"agree": 2, "disagree": 0}, "on_each_pair's_order": {"agree": 1, "disagree": 0}, "mean_difference": 0.09, "mean_absolute_difference_as_percent_of_the_mean_size": 6.0, "mean_absolute_difference_in_changes_between_members_as_percent_of_their_mean_size": 21.4}, "RPBE against r²SCAN+rVV10": {"on_each_member's_sign": {"agree": 2, "disagree": 0}, "on_each_pair's_order": {"agree": 1, "disagree": 0}, "mean_difference": -0.265, "mean_absolute_difference_as_percent_of_the_mean_size": 44.7, "mean_absolute_difference_in_changes_between_members_as_percent_of_their_mean_size": 482.1}}}]}